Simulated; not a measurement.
{"formula": "UW3O11", "space_group": "Pmma", "property": "orbital make-up of the electronic states", "method": {"name": "r²SCAN+U (U = 1 eV on uranium and 3 eV on W), with Löwdin's projections of the states", "program": "dft", "known_error": "We haven't tested it with a U on an f shell, and without a U another choice of orbitals often changes a share by 10 to 60% of itself, and typically moves a centre by 0.1 eV, or by 0.3 for an early metal's d and 0.7 for a metal's p."}, "notes": ["The DFT code projects the states on free atoms' orbitals, made orthogonal by Löwdin's method, and our own script averages over energy, so counts and shares are approximate.", "A shell's centre is the mean energy of the middle 80% of its filled states, over all its element's atoms, and its marks are the means around their 10% and 90% points. Its count includes its share of the bonds, so a formally empty shell has one too.", "What a shell has below the lowest energy that is counted, as in the 2s bands of N, O and F, is left out, so its count can be short.", "Energies are from the Fermi level, and states are counted down to −12 eV. A shell may have gaps between its marks, so its centre is a mean and needn't be a level. Weight in a distant band can pull a mark far out, and the centre too.", "The U lowers the filled states of the shell that it acts on and raises the empty ones, so these figures depend on its size.", "In reality the 5f states of U are much changed by spin–orbit coupling and by correlation, which are left out, so their figures are only a rough guide.", "Densities of states are of both spins, and are converged to about 5%, except beside narrow peaks and in dips. Those at the Fermi level are averaged over about 0.1 eV, so beside a steep edge they take in its tail.", "The rest of the states lies in shells that aren't named, such as most elements' outer s, or in no orbital, as between the atoms. Most metals' empty p shells aren't projected on, so their neighbours' counts and shares take in part of that weight.", "The d shell of U is wide enough to take in part of the neighbours' states, so its weight in the filled states and at the Fermi level can be too high.", "These states are calculated without spin–orbit coupling, which would split W 5d.", "The remaining notes are on the crystal's structure and ground state.", "The ground state's moments on uranium are the spins alone, without the orbital moments that spin–orbit coupling brings. The real moments on uranium, and their order, may be quite different, or they may vanish.", "r²SCAN+U can choose the wrong magnetic order, or give one to a crystal that really has none."], "caution": "The crystal's structure or ground state is in some doubt; see the notes after the results.", "structure": {"cell": {"a": 7.49, "b": 3.871, "c": 14.021}, "sites": [["U", "2e", 0.25, 0, 0.4834], ["W", "2a", 0, 0, 0], ["W", "4i", 0.0002, 0, 0.734], ["O", "2b", 0, 0.5, 0], ["O", "2e", 0.25, 0, 0.3053], ["O", "2e", 0.25, 0, 0.7456], ["O", "2e", 0.25, 0, 0.9802], ["O", "2f", 0.25, 0.5, 0.4632], ["O", "4i", 0.0352, 0, 0.5904], ["O", "4i", 0.0404, 0, 0.1381], ["O", "4j", 0.001, 0.5, 0.2709]], "relaxed_in": "r²SCAN+U (U = 1 eV on uranium and 3 eV on W)", "starting_structure": "a calculated one from the Materials Project"}, "values": {"filled_shells": {"U 6d": {"electrons_per_atom": 1.5, "centre_eV": -6.2, "lower_mark_eV": -7.7, "upper_mark_eV": -4.1}, "U 5f": {"electrons_per_atom": 2.5, "centre_eV": -3.52, "lower_mark_eV": -6.1, "upper_mark_eV": -1.6}, "W 5d": {"electrons_per_atom": 3.1, "centre_eV": -6.24, "lower_mark_eV": -8.5, "upper_mark_eV": -2.4}, "O 2p": {"electrons_per_atom": 4.8, "centre_eV": -4.95, "lower_mark_eV": -7.7, "upper_mark_eV": -2.9}}, "states_at_the_fermi_level_per_eV_per_atom": 0.075, "mean_states_per_eV_per_atom_in_ranges_from_the_fermi_level": {"−1.5 to 0 eV": 0.044, "−0.3 to 0 eV": 0.072, "0 to 0.3 eV": 0.14, "0 to 1.5 eV": 0.55}, "shares_at_the_fermi_level_percent": {"W 5d": 71, "O 2p": 18, "U 5f": 9, "the rest": 2}, "states_at_the_fermi_level_per_eV_per_atom_of_its_element": {"U 6d": 0.005, "U 5f": 0.097, "W 5d": 0.27, "O 2p": 0.019}}, "ground_state": {"method": "r²SCAN+U", "program": "dft", "energy_above_hull_meV_per_atom": 36, "magnetic_order": "ferromagnetic", "kind_of_order_is_decided_in_this_method": false}, "notes_on_the_results": {"notes": ["Within 1.5 eV of the Fermi level the density of states, per eV and atom and averaged over about 0.1 eV, is highest (0.97) at +1.00 eV. Unaveraged, it is under 0.002, as in a gap or a very light band, from about −1.52 to −1.02 eV.", "The remaining notes are on the crystal's structure and ground state.", "The magnetic order is undecided, since the lowest states are too close to rank with confidence.", "The electrons with a U may settle in several states, and this is the lowest that a search found in this cell.", "The ground state's Fermi level lies about 0.9 eV above a gap of about 0.6 eV, with 2 electrons between them for every 30 atoms.", "The crystal comes out as a metal with its U, which suits insulators: a U favours moments, and an order of charges or orbitals that would open a gap can be missed."]}, "run_times": {"this_property": ["r²SCAN+U single point with density of states (30 atoms, 135 k-points, 765-point k-mesh for the density of states, spin-polarised): 3.8 min on 16 vCPUs (AMD EPYC)."]}}